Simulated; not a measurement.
{"material": "amorphous Hf₀.₈Si₀.₂O₂ on Ge", "family": "amorphous insulators on silicon, germanium and other cubic channels", "design": {"channel": "Ge", "host": "Hf", "guest": "Si", "share": 0.2, "nitrogen": 0}, "what": "one periodic stack of amorphous Hf₀.₈Si₀.₂O₂ and Ge(001), with two interfaces", "formula": "Hf32Ge88O96Si8", "method": "A stack is periodic, with two abrupt interfaces on Ge(001), and has no native oxide, interlayer, hydrogen or fixed charge. The insulator has just enough extra anions to take the electrons of the faces' cut bonds. The insulator was melted and quenched between the faces by the learned potential PET-MAD, with every mass set to 25 u, under restraints that keep the channel whole, its back bonds free of anions, the anions apart and the film unpolarised. Then r²SCAN relaxed it for up to about eight steps at one k-point, with the channel's inner planes held, and lined up the two sides by the potentials at their atoms. The insulator's edges are medians over 6 cells of the glass alone, which PET-MAD quenched and r²SCAN relaxed. They are from PBE0 with 1/ε∞ of exact exchange, in one snapshot of PET-MAD's zero-point and 300 K vibrations. The channel's edges are HSE06's at r²SCAN's lattice, with the valence edge raised as spin–orbit coupling raises r²SCAN's. The code is our DFT code, but for the channel's lattice and spin–orbit shift and the glass's ε∞, which are VASP's.", "check_against_measurements": {"summary": "This method failed its check, against internal photoemission from one group on 12 channels and photoemission from seven groups on silicon. Between channels, a change in the insulator's conduction edge over the channel's valence edge was 0.68 eV off (root mean square), where 0.5 was allowed and predicting no change gives 0.70. A change of insulator was 0.69 eV off for electrons, against 0.64, and 0.87 for holes, against 0.92. Without silica, both were about twice as far off as predicting no change. Against internal photoemission, the conduction edges of insulators other than silica lay 0.5 eV too low on silicon, on average, and 0.5 eV too high on germanium. Barriers for holes were 0.7 eV too high on average, and Al₂O₃'s and HfO₂'s on silicon 0.9 to 2.3 eV too high. Nine of the alloy channels weren't compared, SiGe among them. The channel's gap, which the barrier for electrons subtracts, is unchecked, as are the density, the permittivity and the bonds.", "properties": {}}, "caveats": ["The potential feels no long-range field, and it sets where the ions near the interface end up, and so the interface's dipole. Melting eight pairs again in r²SCAN moved their mean barriers by up to 0.7 eV, and the standard errors leave that out.", "A stack has a gap if r²SCAN gives it over 0.3 eV at its one k-point. The others are averaged in, and the mean is unsound if they are the majority.", "By our own rule, a cell is partly crystallised if its cations' strongest Bragg peak is over half a perfect crystal's. Glassy ones have 0.15 to 0.4 of it, and some lie between.", "The hybrid's gaps of these glasses can miss those of real films by about 2 eV either way. Silica's is 9.9 eV against a measured 8.9 (Afanas'ev and Stesmans, 2000)."], "against_photoemission": "This very pair wasn't compared. In the check's HfO₂ on Ge, the insulator's conduction edge over the channel's valence edge is 0.52 eV above one group's measured value, and the barrier for holes is within 0.1 eV of what follows from that group's gap of the insulator. This design may miss by another amount.", "this_stack": {"electron_barrier_ev": 2.579, "hole_barrier_ev": 3.398, "r2scan_gap_at_one_k_point_ev": 0.816}, "mean_of_all_stacks": {"electron_barrier_ev": 2.839, "hole_barrier_ev": 3.141, "percent_with_a_gap": 90.0}, "partly_crystallised": false, "strongest_bragg_peak_of_the_cations": 0.207, "mean_atom_of_the_channel_faces": {"bonds_to_insulator_anions": 2.062, "bonds_to_insulator_cations": 0.0, "bonds_along_the_face": 0.0, "share_with_under_four_bonds": 0.0}, "largest_force_left_ev_angstrom": 0.124, "quench_ps": 13.8, "structure_from_learned_potential": {"lattice_angstrom": [[11.361, 0.0, 0.0], [0.0, 11.361, 0.0], [0.0, 0.0, 30.823]], "sites_fractional": [["Ge", 0.9818, 0.9709, 0.4591], ["Ge", 0.2761, 0.255, 0.4615], ["Ge", 0.0211, 0.5143, 0.4591], ["Ge", 0.2146, 0.7349, 0.4638], ["Ge", 0.5201, 0.0168, 0.4578], ["Ge", 0.7383, 0.2239, 0.4694], ["Ge", 0.4727, 0.4826, 0.4617], ["Ge", 0.7721, 0.7664, 0.4656], ["Ge", 0.1316, 0.3697, 0.4165], ["Ge", 0.379, 0.1219, 0.4124], ["Ge", 0.1169, 0.8647, 0.4115], ["Ge", 0.3666, 0.6291, 0.4182], ["Ge", 0.6286, 0.3732, 0.4212], ["Ge", 0.8736, 0.1225, 0.4178], ["Ge", 0.6308, 0.8705, 0.4166], ["Ge", 0.8763, 0.6248, 0.4166], ["Ge", 0.9999, 0.2488, 0.3713], ["Ge", 0.2473, 0.997, 0.3695], ["Ge", 0.9936, 0.7445, 0.3668], ["Ge", 0.2502, 0.4999, 0.3698], ["Ge", 0.5045, 0.2528, 0.3698], ["Ge", 0.7502, 0.9996, 0.3697], ["Ge", 0.4985, 0.7489, 0.3714], ["Ge", 0.7484, 0.4985, 0.372], ["Ge", 0.125, 0.125, 0.3225], ["Ge", 0.375, 0.375, 0.3225], ["Ge", 0.125, 0.625, 0.3225], ["Ge", 0.375, 0.875, 0.3225], ["Ge", 0.625, 0.125, 0.3225], ["Ge", 0.875, 0.375, 0.3225], ["Ge", 0.625, 0.625, 0.3225], ["Ge", 0.875, 0.875, 0.3225], ["Ge", 0.0, 0.0, 0.2764], ["Ge", 0.25, 0.25, 0.2764], ["Ge", 0.0, 0.5, 0.2764], ["Ge", 0.25, 0.75, 0.2764], ["Ge", 0.5, 0.0, 0.2764], ["Ge", 0.75, 0.25, 0.2764], ["Ge", 0.5, 0.5, 0.2764], ["Ge", 0.75, 0.75, 0.2764], ["Ge", 0.125, 0.375, 0.2304], ["Ge", 0.375, 0.125, 0.2304], ["Ge", 0.125, 0.875, 0.2304], ["Ge", 0.375, 0.625, 0.2304], ["Ge", 0.625, 0.375, 0.2304], ["Ge", 0.875, 0.125, 0.2304], ["Ge", 0.625, 0.875, 0.2304], ["Ge", 0.875, 0.625, 0.2304], ["Ge", 0.0, 0.25, 0.1843], ["Ge", 0.25, 0.0, 0.1843], ["Ge", 0.0, 0.75, 0.1843], ["Ge", 0.25, 0.5, 0.1843], ["Ge", 0.5, 0.25, 0.1843], ["Ge", 0.75, 0.0, 0.1843], ["Ge", 0.5, 0.75, 0.1843], ["Ge", 0.75, 0.5, 0.1843], ["Ge", 0.125, 0.125, 0.1382], ["Ge", 0.375, 0.375, 0.1382], ["Ge", 0.125, 0.625, 0.1382], ["Ge", 0.375, 0.875, 0.1382], ["Ge", 0.625, 0.125, 0.1382], ["Ge", 0.875, 0.375, 0.1382], ["Ge", 0.625, 0.625, 0.1382], ["Ge", 0.875, 0.875, 0.1382], ["Ge", 0.0055, 0.9939, 0.0925], ["Ge", 0.2503, 0.2584, 0.0898], ["Ge", 0.0057, 0.4913, 0.0921], ["Ge", 0.2593, 0.7447, 0.089], ["Ge", 0.4966, 0.0019, 0.0933], ["Ge", 0.7522, 0.2531, 0.0903], ["Ge", 0.4959, 0.4994, 0.0902], ["Ge", 0.7522, 0.7509, 0.0933], ["Ge", 0.1305, 0.3826, 0.0388], ["Ge", 0.392, 0.143, 0.0473], ["Ge", 0.1349, 0.874, 0.0453], ["Ge", 0.3828, 0.6192, 0.0375], ["Ge", 0.6216, 0.379, 0.0439], ["Ge", 0.8825, 0.1206, 0.0483], ["Ge", 0.62, 0.8731, 0.0503], ["Ge", 0.8842, 0.6239, 0.0514], ["Ge", 0.0277, 0.216, 0.0003], ["Ge", 0.2576, 0.0225, 0.0069], ["Ge", 0.0329, 0.7167, 0.0047], ["Ge", 0.2569, 0.501, 0.9848], ["Ge", 0.5404, 0.2273, 0.9933], ["Ge", 0.7389, 0.005, 0.0082], ["Ge", 0.5365, 0.7369, 0.9953], ["Ge", 0.7413, 0.5265, 0.0054], ["O", 0.9188, 0.7178, 0.5975], ["O", 0.4443, 0.1642, 0.6824], ["O", 0.2733, 0.0404, 0.8739], ["O", 0.3435, 0.0079, 0.9602], ["O", 0.7021, 0.0807, 0.6451], ["O", 0.116, 0.6228, 0.4839], ["Hf", 0.6115, 0.8097, 0.851], ["O", 0.5357, 0.3627, 0.6936], ["O", 0.1861, 0.7711, 0.7527], ["O", 0.2819, 0.7353, 0.9011], ["O", 0.9582, 0.7379, 0.9545], ["Si", 0.7535, 0.1693, 0.7825], ["O", 0.7984, 0.231, 0.5241], ["O", 0.8559, 0.2427, 0.8083], ["O", 0.1184, 0.1114, 0.5794], ["O", 0.8057, 0.8883, 0.6918], ["O", 0.3043, 0.6626, 0.8077], ["O", 0.7579, 0.1795, 0.9016], ["O", 0.5751, 0.1693, 0.575], ["Hf", 0.9307, 0.347, 0.5533], ["O", 0.6076, 0.4863, 0.605], ["Hf", 0.4649, 0.5083, 0.5727], ["O", 0.6759, 0.6568, 0.9754], ["O", 0.4711, 0.4782, 0.891], ["O", 0.0995, 0.3589, 0.567], ["O", 0.4865, 0.9583, 0.6298], ["O", 0.1353, 0.9191, 0.9235], ["O", 0.2074, 0.2935, 0.7201], ["O", 0.1477, 0.6464, 0.9729], ["O", 0.7309, 0.7308, 0.5188], ["Hf", 0.3753, 0.3398, 0.9145], ["O", 0.4847, 0.5662, 0.7376], ["Hf", 0.3296, 0.0559, 0.6484], ["O", 0.6763, 0.8256, 0.7879], ["Si", 0.9649, 0.0823, 0.7333], ["Hf", 0.4463, 0.9566, 0.7489], ["O", 0.7746, 0.5404, 0.6609], ["Hf", 0.3474, 0.33, 0.6871], ["O", 0.5044, 0.6596, 0.8451], ["O", 0.4122, 0.0431, 0.801], ["Hf", 0.7485, 0.1304, 0.5834], ["Hf", 0.1243, 0.6645, 0.8008], ["O", 0.7068, 0.6638, 0.881], ["O", 0.6835, 0.2526, 0.7456], ["Hf", 0.227, 0.3493, 0.7802], ["O", 0.4536, 0.7831, 0.7528], ["Hf", 0.6406, 0.9171, 0.6629], ["O", 0.7155, 0.3068, 0.6415], ["Hf", 0.6167, 0.688, 0.7478], ["O", 0.5878, 0.0075, 0.717], ["Si", 0.0536, 0.742, 0.6134], ["O", 0.8246, 0.0711, 0.7514], ["Hf", 0.1858, 0.9632, 0.5444], ["O", 0.0105, 0.9435, 0.734], ["O", 0.2802, 0.4341, 0.8423], ["O", 0.3276, 0.0355, 0.5804], ["Hf", 0.3442, 0.5948, 0.8658], ["O", 0.6606, 0.1249, 0.8175], ["O", 0.0249, 0.1398, 0.8595], ["O", 0.9671, 0.1337, 0.6857], ["O", 0.2721, 0.224, 0.6372], ["O", 0.4346, 0.2021, 0.8674], ["O", 0.5263, 0.2596, 0.9369], ["Hf", 0.8076, 0.7109, 0.6655], ["O", 0.6492, 0.1163, 0.9854], ["Hf", 0.1276, 0.1007, 0.9096], ["O", 0.9539, 0.7366, 0.7931], ["Si", 0.9662, 0.8329, 0.8342], ["Hf", 0.3245, 0.6425, 0.7392], ["O", 0.8837, 0.9849, 0.5916], ["O", 0.2058, 0.2659, 0.9061], ["O", 0.5784, 0.3578, 0.8213], ["Hf", 0.8416, 0.3214, 0.9221], ["O", 0.3143, 0.9607, 0.7076], ["O", 0.0674, 0.3416, 0.8188], ["Hf", 0.5623, 0.4067, 0.7587], ["O", 0.1556, 0.9978, 0.6546], ["O", 0.0354, 0.1543, 0.7704], ["O", 0.7947, 0.9017, 0.9723], ["O", 0.3007, 0.5047, 0.6728], ["Hf", 0.1504, 0.8653, 0.6998], ["O", 0.6608, 0.545, 0.7874], ["Hf", 0.8414, 0.858, 0.7566], ["O", 0.3675, 0.3718, 0.5775], ["Si", 0.7317, 0.4436, 0.6253], ["O", 0.2744, 0.7243, 0.6785], ["O", 0.6232, 0.7452, 0.6865], ["O", 0.108, 0.8508, 0.5855], ["O", 0.7149, 0.799, 0.6169], ["O", 0.6225, 0.1219, 0.4794], ["O", 0.7133, 0.891, 0.8909], ["Hf", 0.003, 0.077, 0.6247], ["O", 0.8314, 0.4472, 0.5874], ["Hf", 0.3586, 0.8927, 0.912], ["O", 0.8928, 0.9383, 0.815], ["O", 0.9586, 0.418, 0.8928], ["Hf", 0.1234, 0.4163, 0.8789], ["O", 0.9068, 0.2112, 0.5986], ["O", 0.2539, 0.2001, 0.8116], ["O", 0.3721, 0.6289, 0.6041], ["Hf", 0.5067, 0.0173, 0.5651], ["O", 0.2539, 0.1851, 0.5117], ["O", 0.1437, 0.1138, 0.9817], ["Si", 0.9959, 0.215, 0.8162], ["O", 0.4746, 0.9043, 0.8664], ["O", 0.8771, 0.8761, 0.4881], ["O", 0.1084, 0.8218, 0.842], ["Hf", 0.7891, 0.775, 0.9271], ["Hf", 0.0987, 0.7522, 0.9089], ["O", 0.9412, 0.4332, 0.4971], ["O", 0.7028, 0.3931, 0.8883], ["O", 0.0242, 0.7762, 0.6649], ["Hf", 0.8049, 0.8363, 0.5637], ["Hf", 0.2341, 0.2572, 0.5719], ["O", 0.243, 0.8294, 0.5074], ["O", 0.8011, 0.6946, 0.7322], ["O", 0.3929, 0.3622, 0.7572], ["O", 0.2506, 0.4919, 0.9237], ["O", 0.9267, 0.7809, 0.881], ["Si", 0.273, 0.6183, 0.641], ["O", 0.6812, 0.9706, 0.5587], ["O", 0.5083, 0.5432, 0.5121], ["O", 0.3578, 0.3718, 0.9783], ["O", 0.0654, 0.0167, 0.5028], ["O", 0.4574, 0.9669, 0.5061], ["Hf", 0.6223, 0.5201, 0.8541], ["Hf", 0.6212, 0.2075, 0.6841], ["O", 0.1443, 0.6309, 0.6168], ["O", 0.1178, 0.5982, 0.8634], ["O", 0.371, 0.3718, 0.4779], ["O", 0.4834, 0.8009, 0.9481], ["Si", 0.3454, 0.1207, 0.8377], ["Hf", 0.6203, 0.231, 0.8694], ["O", 0.184, 0.5316, 0.7604], ["O", 0.8159, 0.4244, 0.973], ["O", 0.9819, 0.2141, 0.9452]]}, "structure_after_r2scan": {"lattice_angstrom": [[11.361, 0.0, 0.0], [0.0, 11.361, 0.0], [0.0, 0.0, 30.823]], "sites_fractional": [["Ge", 0.9798, 0.9739, 0.4569], ["Ge", 0.2759, 0.2632, 0.459], ["Ge", 0.0181, 0.5154, 0.4577], ["Ge", 0.2117, 0.7346, 0.463], ["Ge", 0.5162, 0.0177, 0.4554], ["Ge", 0.7318, 0.2238, 0.4667], ["Ge", 0.4737, 0.4882, 0.4596], ["Ge", 0.7717, 0.7708, 0.4636], ["Ge", 0.1295, 0.3729, 0.4155], ["Ge", 0.3762, 0.1249, 0.4117], ["Ge", 0.1164, 0.8665, 0.4113], ["Ge", 0.3661, 0.6318, 0.4173], ["Ge", 0.6282, 0.377, 0.4207], ["Ge", 0.8726, 0.1257, 0.417], ["Ge", 0.6289, 0.872, 0.4158], ["Ge", 0.8759, 0.6276, 0.416], ["Ge", 0.9999, 0.2501, 0.37], ["Ge", 0.2471, 0.9976, 0.3686], ["Ge", 0.9944, 0.7457, 0.3661], ["Ge", 0.2503, 0.5012, 0.3689], ["Ge", 0.5048, 0.254, 0.3692], ["Ge", 0.7503, 0.0002, 0.3689], ["Ge", 0.4984, 0.7495, 0.37], ["Ge", 0.7493, 0.4997, 0.3708], ["Ge", 0.125, 0.125, 0.3225], ["Ge", 0.375, 0.375, 0.3225], ["Ge", 0.125, 0.625, 0.3225], ["Ge", 0.375, 0.875, 0.3225], ["Ge", 0.625, 0.125, 0.3225], ["Ge", 0.875, 0.375, 0.3225], ["Ge", 0.625, 0.625, 0.3225], ["Ge", 0.875, 0.875, 0.3225], ["Ge", 0.0, 0.0, 0.2764], ["Ge", 0.25, 0.25, 0.2764], ["Ge", 0.0, 0.5, 0.2764], ["Ge", 0.25, 0.75, 0.2764], ["Ge", 0.5, 0.0, 0.2764], ["Ge", 0.75, 0.25, 0.2764], ["Ge", 0.5, 0.5, 0.2764], ["Ge", 0.75, 0.75, 0.2764], ["Ge", 0.125, 0.375, 0.2304], ["Ge", 0.375, 0.125, 0.2304], ["Ge", 0.125, 0.875, 0.2304], ["Ge", 0.375, 0.625, 0.2304], ["Ge", 0.625, 0.375, 0.2304], ["Ge", 0.875, 0.125, 0.2304], ["Ge", 0.625, 0.875, 0.2304], ["Ge", 0.875, 0.625, 0.2304], ["Ge", 0.0, 0.25, 0.1843], ["Ge", 0.25, 0.0, 0.1843], ["Ge", 0.0, 0.75, 0.1843], ["Ge", 0.25, 0.5, 0.1843], ["Ge", 0.5, 0.25, 0.1843], ["Ge", 0.75, 0.0, 0.1843], ["Ge", 0.5, 0.75, 0.1843], ["Ge", 0.75, 0.5, 0.1843], ["Ge", 0.125, 0.125, 0.1382], ["Ge", 0.375, 0.375, 0.1382], ["Ge", 0.125, 0.625, 0.1382], ["Ge", 0.375, 0.875, 0.1382], ["Ge", 0.625, 0.125, 0.1382], ["Ge", 0.875, 0.375, 0.1382], ["Ge", 0.625, 0.625, 0.1382], ["Ge", 0.875, 0.875, 0.1382], ["Ge", 0.004, 0.9948, 0.0925], ["Ge", 0.2495, 0.2593, 0.0898], ["Ge", 0.0037, 0.4924, 0.0918], ["Ge", 0.2574, 0.7456, 0.089], ["Ge", 0.4959, 0.0018, 0.0932], ["Ge", 0.7518, 0.2528, 0.0907], ["Ge", 0.4938, 0.4992, 0.0904], ["Ge", 0.7502, 0.752, 0.0932], ["Ge", 0.1271, 0.3821, 0.038], ["Ge", 0.3882, 0.1414, 0.0469], ["Ge", 0.13, 0.8727, 0.0444], ["Ge", 0.3786, 0.6186, 0.0374], ["Ge", 0.6185, 0.3765, 0.0443], ["Ge", 0.8787, 0.1188, 0.0475], ["Ge", 0.6174, 0.8724, 0.0492], ["Ge", 0.8791, 0.6234, 0.0505], ["Ge", 0.024, 0.215, 0.0003], ["Ge", 0.2517, 0.0221, 0.0073], ["Ge", 0.0262, 0.716, 0.0038], ["Ge", 0.2487, 0.5044, 0.985], ["Ge", 0.5378, 0.2242, 0.9935], ["Ge", 0.7363, 0.0029, 0.0073], ["Ge", 0.53, 0.7357, 0.9948], ["Ge", 0.7358, 0.5241, 0.0055], ["O", 0.9002, 0.7174, 0.6003], ["O", 0.4319, 0.1687, 0.6804], ["O", 0.2647, 0.0446, 0.8746], ["O", 0.3407, 0.9985, 0.962], ["O", 0.6868, 0.0822, 0.6437], ["O", 0.1145, 0.6214, 0.4828], ["Hf", 0.6008, 0.8093, 0.8511], ["O", 0.5256, 0.367, 0.692], ["O", 0.1708, 0.7719, 0.7514], ["O", 0.2712, 0.7357, 0.8994], ["O", 0.9522, 0.7319, 0.9529], ["Si", 0.7414, 0.1723, 0.7809], ["O", 0.7875, 0.2332, 0.5221], ["O", 0.8439, 0.2464, 0.8065], ["O", 0.1073, 0.1145, 0.5775], ["O", 0.7898, 0.8885, 0.6909], ["O", 0.2904, 0.6655, 0.8065], ["O", 0.7475, 0.178, 0.9002], ["O", 0.5595, 0.1692, 0.5725], ["Hf", 0.9131, 0.3525, 0.5517], ["O", 0.5848, 0.4885, 0.6037], ["Hf", 0.4463, 0.5187, 0.5702], ["O", 0.6688, 0.6544, 0.9752], ["O", 0.4618, 0.4779, 0.8891], ["O", 0.0803, 0.3633, 0.5676], ["O", 0.4732, 0.9618, 0.6287], ["O", 0.128, 0.92, 0.9225], ["O", 0.1958, 0.298, 0.7175], ["O", 0.1429, 0.6447, 0.9733], ["O", 0.7283, 0.7359, 0.5168], ["Hf", 0.3665, 0.3417, 0.9146], ["O", 0.4702, 0.5683, 0.7377], ["Hf", 0.3163, 0.0592, 0.6462], ["O", 0.6628, 0.8267, 0.7875], ["Si", 0.9518, 0.0849, 0.7318], ["Hf", 0.4312, 0.9593, 0.7486], ["O", 0.7527, 0.5399, 0.6593], ["Hf", 0.3362, 0.334, 0.6848], ["O", 0.4949, 0.6594, 0.8426], ["O", 0.3994, 0.0454, 0.8011], ["Hf", 0.7332, 0.1339, 0.5818], ["Hf", 0.1111, 0.6639, 0.7993], ["O", 0.6969, 0.6631, 0.88], ["O", 0.671, 0.2548, 0.744], ["Hf", 0.2156, 0.351, 0.7781], ["O", 0.4384, 0.7863, 0.7514], ["Hf", 0.625, 0.9192, 0.6623], ["O", 0.6967, 0.307, 0.6372], ["Hf", 0.6017, 0.6903, 0.7475], ["O", 0.5718, 0.0087, 0.7165], ["Si", 0.0367, 0.7427, 0.6142], ["O", 0.8116, 0.0743, 0.7497], ["Hf", 0.1734, 0.958, 0.5442], ["O", 0.9964, 0.9464, 0.7327], ["O", 0.2681, 0.4383, 0.8396], ["O", 0.3141, 0.0316, 0.5785], ["Hf", 0.3346, 0.5959, 0.8639], ["O", 0.6496, 0.127, 0.816], ["O", 0.0141, 0.1445, 0.8582], ["O", 0.9555, 0.1361, 0.6841], ["O", 0.2623, 0.2277, 0.6346], ["O", 0.4246, 0.2054, 0.8665], ["O", 0.5163, 0.258, 0.9373], ["Hf", 0.7884, 0.71, 0.6642], ["O", 0.6462, 0.1144, 0.9843], ["Hf", 0.1156, 0.1039, 0.9089], ["O", 0.9407, 0.7379, 0.7925], ["Si", 0.9548, 0.8358, 0.8329], ["Hf", 0.3107, 0.646, 0.7374], ["O", 0.8714, 0.9882, 0.5901], ["O", 0.1967, 0.2673, 0.9051], ["O", 0.5681, 0.3587, 0.8197], ["Hf", 0.8322, 0.3183, 0.9212], ["O", 0.3009, 0.9679, 0.707], ["O", 0.0557, 0.3446, 0.8167], ["Hf", 0.5503, 0.4081, 0.7574], ["O", 0.1435, 0.9998, 0.6523], ["O", 0.0233, 0.1561, 0.769], ["O", 0.795, 0.9007, 0.9713], ["O", 0.2898, 0.5119, 0.6718], ["Hf", 0.1381, 0.8712, 0.6992], ["O", 0.6498, 0.5461, 0.7858], ["Hf", 0.8276, 0.8584, 0.7553], ["O", 0.3457, 0.3854, 0.5752], ["Si", 0.7102, 0.4458, 0.6225], ["O", 0.2617, 0.7312, 0.6771], ["O", 0.6072, 0.7463, 0.6859], ["O", 0.0871, 0.849, 0.5842], ["O", 0.6977, 0.8023, 0.6159], ["O", 0.6176, 0.1223, 0.4773], ["O", 0.7006, 0.8893, 0.8919], ["Hf", 0.9904, 0.0826, 0.6223], ["O", 0.8083, 0.4519, 0.5842], ["Hf", 0.3485, 0.8918, 0.9117], ["O", 0.8804, 0.9405, 0.8135], ["O", 0.9503, 0.4125, 0.8917], ["Hf", 0.1145, 0.4173, 0.8774], ["O", 0.8917, 0.2151, 0.597], ["O", 0.2429, 0.2039, 0.8112], ["O", 0.3562, 0.6404, 0.6024], ["Hf", 0.493, 0.0167, 0.5629], ["O", 0.2437, 0.2014, 0.5098], ["O", 0.1413, 0.1154, 0.9806], ["Si", 0.984, 0.2184, 0.8146], ["O", 0.4641, 0.9037, 0.8659], ["O", 0.8738, 0.8814, 0.4855], ["O", 0.0969, 0.824, 0.8406], ["Hf", 0.7814, 0.7737, 0.9266], ["Hf", 0.0892, 0.7541, 0.9071], ["O", 0.9345, 0.4374, 0.4958], ["O", 0.6946, 0.3918, 0.8867], ["O", 0.0139, 0.781, 0.6652], ["Hf", 0.7917, 0.8396, 0.5637], ["Hf", 0.2168, 0.265, 0.5698], ["O", 0.236, 0.826, 0.5083], ["O", 0.7866, 0.6952, 0.7312], ["O", 0.3817, 0.3614, 0.7553], ["O", 0.2423, 0.493, 0.9222], ["O", 0.916, 0.7857, 0.88], ["Si", 0.2592, 0.6249, 0.6399], ["O", 0.6681, 0.9717, 0.5577], ["O", 0.4992, 0.552, 0.5106], ["O", 0.3504, 0.377, 0.9779], ["O", 0.0633, 0.0193, 0.501], ["O", 0.4491, 0.9694, 0.5034], ["Hf", 0.6133, 0.5196, 0.8527], ["Hf", 0.6074, 0.2105, 0.6823], ["O", 0.1283, 0.6322, 0.6172], ["O", 0.1044, 0.5993, 0.8623], ["O", 0.3743, 0.3756, 0.4753], ["O", 0.474, 0.792, 0.9465], ["Si", 0.3339, 0.1243, 0.8375], ["Hf", 0.6106, 0.2319, 0.8684], ["O", 0.1726, 0.5332, 0.7589], ["O", 0.8059, 0.4219, 0.9716], ["O", 0.9729, 0.2112, 0.9455]]}, "definitions": "The barrier for holes is the channel's valence edge less the insulator's, and that for electrons is the insulator's conduction edge less the channel's. By our own rule, the glass's valence edge passes over one filled level for every 20 anions, which in oxides usually puts it 0.2 to 0.7 eV under the highest, and with nitrogen can put it further. Its conduction edge passes over up to as many empty levels that are spread over fewer than ten atoms.", "run_times": ["r²SCAN and HSE06 on the channel's crystal in our DFT code (8 atoms): 44 s on 16 vCPUs (Intel Xeon).", "melt, quench and vibrations of the glass with PET-MAD, 6 runs (105 atoms): 2,193 to 2,435 s each on 4 vCPUs (AMD EPYC).", "r²SCAN relaxation of the glass in our DFT code, 6 runs (105 atoms): 224 to 977 s each on 16 vCPUs (AMD EPYC, Intel Xeon).", "levels of the glass in our DFT code, once with HSE06 and twice with dielectric-dependent PBE0, 6 runs (105 atoms): 405 to 776 s each on 16 vCPUs (AMD EPYC, Intel Xeon).", "melt and quench of the insulator on the channel with PET-MAD, 10 runs (224 atoms): 587 to 1,553 s each on 16 vCPUs (AMD EPYC, Intel Xeon).", "r²SCAN relaxation of the stack in our DFT code, 10 runs (224 atoms): 301 to 826 s each on 16 vCPUs (AMD EPYC, Intel Xeon)."]}